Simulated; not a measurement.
{"title": "Diffusion of Ag through Re, by vacancies", "series": ["Ag in elemental metals, on the host's site", "Guests in Re, on the host's site"], "method": "Plane-wave PAW DFT in our DFT code, in a neutral periodic cell of the ideal crystal, of fixed size, at 0 K, with no zero-point energy or spin–orbit coupling. The learned potential PET-OMat-S 1.0 proposed starting structures, and gives none of the values. r²SCAN relaxed them with quicker settings: a 2×2×2 k-mesh, a smearing of 0.2 eV, coarser grids, larger cores for a host's late metals, and plane waves that fade out around 390 eV. r²SCAN's energies are single points at those structures, on a 6×6×5 mesh (interpolated from a coarser one) with that cutoff at 450 eV and a search for lower electronic and magnetic states, and are extrapolated from a smearing of 0.1 eV to none. PBEsol, RPBE and optB86b-vdW gave single points on the coarse mesh, with spin only where r²SCAN has moments and with those structures stretched to each one's own lattice, and take r²SCAN's correction for the mesh.", "search": "The potential found 7 forms and tried 27 paths between them. r²SCAN then made 8 relaxations, screened the saddles that could matter by single points, and made 8 climbing-image elastic bands, from bent starts. No saddle's vibrations were calculated. The search allows one vacancy, within 5.0 Å of the guest, and at most one host atom on a wrong site, so it leaves out clusters of vacancies. This is diffusion through the perfect lattice, while in a real film grain boundaries are often much faster.", "definitions": "The migration barrier is the highest saddle of the lowest path found on which the guest can travel without end, over the defect's lowest form. The pair has to travel as a whole, so the vacancy must also get round the guest, or leave it and come back. A binding energy is positive where the two attract. The activation energies are the highest saddle over the lone guest on its site, with and without the cost of making the vacancy, and hold at low temperature while few guests are paired. But where a vacancy costs less than the binding energy, most guests on these sites are paired in equilibrium, so the one with equilibrium vacancies counts from the pair, and equals the migration barrier. Clusters aren't allowed for. A guest that prefers another sort of site has to pay that difference too. A removed host atom joins the host. A relaxation volume is by how much the defect would swell the crystal at a fixed shape (which the bulk modulus also assumes), and directions are on the conventional cell's three axes.", "known_errors": "Against measurements, the main method's activation energies were 7% off on average (0.23 eV, and at worst 32% too low, for Pt in Pt) for self-diffusion in 9 metals, and 6% off on average (0.22 eV, and at worst 17% too high, for Al in Zr) for 14 solutes in Ni, W, Ti and Zr. Differences between guests in one host were off by 0.28 eV, which is 74% of their mean size, and 10 of the 11 over 0.3 eV had the right sign. That misses our mark for the differences. The barrier wasn't checked apart from the other terms. In tests, a final mesh 1.6 times as dense moved 9 barriers by 0.01 eV on average (0.4% of their size, and 0.03 eV at most), and 21 vacancies' formation energies by 0.03 eV on average (1.4% of their size, and 0.13 eV at most). Cells of twice the size moved 14 barriers by 0.09 eV on average (3.0% of their size, and 0.39 eV at most), and 12 vacancies' formation energies by 0.07 eV on average (2.3% of their size, and 0.29 eV at most). VASP in our DFT code's place moved 7 barriers by 0.01 eV on average (0.3% of their size, and 0.02 eV at most), and 4 vacancies' formation energies by 0.01 eV on average (0.3% of their size, and 0.02 eV at most). The search can miss a lower path or form. Of 53 routes that a test searched again, twice as hard and with other potentials, 4 ended with a saddle or a resting form over 0.1 eV lower, and 2 with one that much higher, by up to 23% of the barrier. Binding energies are less sure in proportion. The denser mesh moved 7 of them by 0.03 eV on average (9% of their size, and 0.06 eV at most), and the larger cells moved 10 by 0.04 eV (10%, and 0.14 eV at most).", "host": {"name": "Re", "structure": "hexagonal close-packed", "space_group": "P6_3/mmc (194)", "r²SCAN lattice constants, Å": [2.759, 2.759, 4.46], "r²SCAN bulk modulus, GPa": 387, "supercell": "96 sites, at least 11.04 Å from their images"}, "values": {"migration barrier, eV": {"r²SCAN": 1.81, "PBEsol": 1.86, "RPBE": 1.71, "optB86b-vdW": 1.79}, "vacancy's formation energy, eV": {"r²SCAN": 3.25, "PBEsol": 3.49, "RPBE": 3.13, "optB86b-vdW": 3.33}, "activation energy with equilibrium vacancies, eV": {"r²SCAN": 4.84, "PBEsol": 5.1, "RPBE": 4.58, "optB86b-vdW": 4.89}, "binding energy of the lowest pair, eV": {"r²SCAN": 0.23, "PBEsol": 0.25, "RPBE": 0.25, "optB86b-vdW": 0.24}, "activation energy at a fixed concentration of vacancies, eV": {"r²SCAN": 1.59, "PBEsol": 1.61, "RPBE": 1.46, "optB86b-vdW": 1.55}, "r²SCAN binding energy of a pair 4.78 Å apart, partly with the quicker settings, eV": 0.08, "the path's highest hop that moves the guest": {"in which": "the guest moves 2.59 Å", "its top over the lowest pair, eV": {"r²SCAN": 1.48, "PBEsol": 1.57, "RPBE": 1.33, "optB86b-vdW": 1.45}}, "directions": "That barrier is for travel within the (0 0 1) plane or any equivalent. A vacancy that goes further than 5.0 Å from the guest wasn't tried, and might open more directions at that barrier.", "migration barrier in all three dimensions (an upper bound), eV": {"r²SCAN": 2.05, "PBEsol": 2.09, "RPBE": 1.95, "optB86b-vdW": 2.02}, "agreement": "r²SCAN, PBEsol, RPBE and optB86b-vdW put the migration barrier from 1.71 to 1.86 eV, a spread of 8% of r²SCAN's value."}, "rates": {"about": "Each is log₁₀ of a rate in s⁻¹, as ν exp(−E/kT) with that functional's energy. ν is 2.5 THz, the frequency in a sine-shaped well of the limiting hop's r²SCAN height, length and mass. That leaves out the entropy and the number of equivalent hops, which can add two or more decades, and an error of 0.1 eV is 0.75 decades at 400 °C.", "one pair's passages over the highest saddle": {"100 °C": {"r²SCAN": -12.1, "PBEsol": -12.7, "RPBE": -10.6, "optB86b-vdW": -11.8}, "400 °C": {"r²SCAN": -1.2, "PBEsol": -1.5, "RPBE": -0.4, "optB86b-vdW": -1.0}, "800 °C": {"r²SCAN": 3.9, "PBEsol": 3.7, "RPBE": 4.4, "optB86b-vdW": 4.0}}, "one guest atom's, with equilibrium vacancies": {"100 °C": {"r²SCAN": -53.0, "PBEsol": -56.5, "RPBE": -49.5, "optB86b-vdW": -53.6}, "400 °C": {"r²SCAN": -23.8, "PBEsol": -25.8, "RPBE": -21.9, "optB86b-vdW": -24.2}, "800 °C": {"r²SCAN": -10.3, "PBEsol": -11.6, "RPBE": -9.1, "optB86b-vdW": -10.5}}}, "the lowest form, in r²SCAN": {"form": "The guest is on a site of Re, 0.06 Å from its centre. Empty site: Re (2.7 Å from the guest).", "guest's nearest atoms' distances, Å": {"Re": [2.73, 2.74, 2.74, 2.75, 2.75, 2.77, 2.78, 2.78, 2.79, 2.81, 2.84]}, "guest's Bader charge, e": -0.33, "guest's Bader volume, Å³": 15.1, "guest's moment, μB": 0.0, "relaxation volume, Å³": -3.5, "atoms around the guest (x y z from it, Å)": "Re 1.34 -2.38 0.00; Re 1.37 -0.77 2.24; Re 1.37 -0.77 -2.24; Re -0.06 1.60 -2.24; Re -0.06 1.60 2.24; Re 1.33 2.43 0.00; Re -1.44 -0.80 -2.24; Re -1.44 -0.80 2.24; Re -1.47 -2.36 0.00; Re -1.42 2.42 0.00; Re -2.84 -0.02 0.00"}, "the highest saddle, in r²SCAN": {"on a hop in which": "an atom of Re moves 2.68 Å", "that atom's nearest atoms' distances, Å": {"Re": [2.53, 2.53, 2.54, 2.55, 3.01, 3.02, 3.02, 3.03]}, "guest's nearest atoms' distances, Å": {"Re": [2.75, 2.75, 2.76, 2.76, 2.77, 2.77, 2.81, 2.81, 2.82, 2.82, 2.82, 3.39]}, "guest's Bader charge, e": -0.27, "guest's Bader volume, Å³": 14.8, "guest's moment, μB": 0.0, "relaxation volume, Å³": -1.7, "atoms around the guest (x y z from it, Å)": "Re 1.55 -0.80 2.13; Re 0.09 1.74 2.13; Re -1.40 -2.37 -0.05; Re -2.76 -0.01 -0.06; Re -1.33 2.43 -0.06; Re 1.43 -2.37 -0.06; Re 1.41 -0.79 -2.30; Re -1.34 -0.77 -2.35; Re 2.81 0.01 -0.09; Re 0.03 1.62 -2.31; Re 1.42 2.43 -0.09; Re -0.67 -0.39 3.30"}, "path": {"about": "Energies here are r²SCAN's with the quicker settings, over form A, which is the lowest with the final ones. These hops can be repeated without end, and each round advances the guest by 1.38 Å along [1 0 0] on average.", "forms": {"A": {"energy, eV": 0.0, "form": "The guest is on a site of Re, 0.06 Å from its centre. Empty site: Re (2.7 Å from the guest)."}, "B": {"energy, eV": 0.07, "form": "The guest is on a site of Re, 0.07 Å from its centre. Empty site: Re (2.7 Å from the guest)."}, "C": {"energy, eV": 0.07, "form": "The guest is on a site of Re, 0.02 Å from its centre. Empty site: Re (4.5 Å from the guest)."}}, "hops": [{"from": "B", "to": "C", "in which": "an atom of Re moves 2.68 Å", "top, eV": 1.81}, {"from": "C", "to": "B", "in which": "an atom of Re moves 2.68 Å", "top, eV": 1.81}, {"from": "B", "to": "B", "in which": "the guest moves 2.59 Å", "top, eV": 1.52}]}, "run_times": ["r²SCAN relaxation of the perfect supercell, in our DFT code (96 atoms): 49 s on 16 vCPUs (AMD EPYC).", "r²SCAN single points at the full cutoff, on the fine mesh with a search for lower electronic states, and on the coarse mesh, in our DFT code, 8 runs (95 to 96 atoms): 520 to 3,444 s each on 16 vCPUs (AMD EPYC, AMD EPYC 9755, Intel Xeon).", "single points in PBEsol, RPBE, optB86b-vdW, in our DFT code, 4 runs (95 to 96 atoms): 114 to 1,645 s each on 8 vCPUs (AMD EPYC, Intel Xeon).", "relaxations of a reference crystal or molecule in each functional, in our DFT code, 4 runs (1 to 2 atoms): 7 to 16 s each on 8 vCPUs (AMD EPYC, Intel Xeon).", "a search for forms and paths with the learned potential PET-OMat-S 1.0, which only proposes structures (95 atoms): 140 s on 8 vCPUs (Intel Xeon).", "a stretch of the search for the lowest path, which is many r²SCAN relaxations and elastic bands, in our DFT code (95 atoms): 2,356 s on 16 vCPUs (AMD EPYC).", "a search for single sites' forms with the learned potential PET-OMat-S 1.0, which only proposes structures, 2 runs (95 to 96 atoms): 30 to 129 s each on 4 vCPUs (AMD EPYC).", "r²SCAN relaxations of one site, in our DFT code, 2 runs (95 to 96 atoms): 41 to 55 s each on 8 vCPUs (AMD EPYC)."]}